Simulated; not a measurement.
{"conductor": "CuAl2 (θ phase)", "grain_boundary": "asymmetric 82° boundary (-5 5 -6)/(2 1 -1)", "series": ["Asymmetric high-angle grain boundaries in CuAl2 (θ phase)"], "method_of_the_energies": "Plane-wave PAW DFT in our DFT code, at 0 K, without vibrations or spin–orbit coupling. The periodic cell has 306 atoms, and two boundaries about 15 Å apart, which an inversion makes alike. r²SCAN relaxed its atoms (to 0.015 eV/Å, on a coarser mesh, and without the program's test for saddles) and its third vector. The energies are single points on a mesh of 64 k-points in the whole zone, in 2 layers along the normal, with a Gaussian smearing of 0.15 eV extrapolated to none, and with the search for lower electronic states on. Those in PBEsol and RPBE are on r²SCAN's structures, scaled evenly to each method's own bulk volume. The plane waves fade out smoothly around 450 eV in r²SCAN, 450 eV in PBEsol and 450 eV in RPBE. The boundary's energy is the excess over the perfect crystal, strained as each grain is, on the same k-points in the plane, so that much of their error cancels.", "method_of_the_resistance": "Landauer transmission at zero bias between two semi-infinite perfect crystals, from plane-wave PAW DFT in our DFT code, in r²SCAN, PBEsol and LAK (the meta-GGA of Lebeda, Aschebrock and Kümmel), all on one structure. The junction's potential comes from a slab of 463 atoms, with about 15 Å or more of each crystal, k-points that span 38 Å or more, a Gaussian smearing of 0.1 eV and no search for lower electronic states. Each crystal's potential comes from a bulk run of its own. The plane waves fade out smoothly around 450 eV in r²SCAN, 360 eV in PBEsol and 570 eV in LAK. The conductance per area, G, is averaged over the electrons' energies at 300 K, with the atoms at rest, and is summed over 38 inequivalent k-points in r²SCAN, on a fixed mesh of 12×6. With G₁ and G₂ the perfect crystals' ballistic conductances, the specific resistance is 1/G − (1/G₁ + 1/G₂)/2, a formula that takes the arriving electrons' directions to be randomised. 1 fΩ m² is 10⁻¹⁵ Ω m². The junction is one boundary of the periodic cell, cut midway to the next on each side, and not relaxed again. The program's second, refined self-consistent run was left out.", "structure_found_by": "Learned potentials only proposed the structures. 4 independent searches, and one more from their best, made 10,030 trials on the learned NEP89 and PET-MAD-XS, many with annealing, that varied the grains' slide and the boundary's number of atoms, and exchanged unlike atoms, at the crystal's own composition. The learned PET-MAD ranked the best, and another learned potential annealed the lowest again. r²SCAN relaxed 14 candidates, and this is the lowest that ended soundly, as the relaxation's mesh ranked them. No larger repeat was tried, and the search kept the boundary to a layer about 10 Å thick.", "tests": "These tests began from our usual meshes, which have a single layer of k-points along the normal. We tested one randomly drawn high-angle boundary in each of nine conductors, in r²SCAN. Grains about 1.7 times as thick changed the energy by at most 3%. Outside MoSi2, they changed the resistance by 4% in Cu and by under 2% in the rest. In six, 18 Å of each crystal in place of 11, and a finer sum over k-points, each changed the resistance by under 1%. MoSi2's changed by 7% with a longer slab and by 2% with a finer sum. Searches twice as long, from other seeds, changed the energy by at most 1.9% for eight boundaries in elemental metals and eight in compounds, but two of their resistances by 5 and 9%. For one boundary each in CoAl, RhAl, IrAl, NiSi and NiSi2, 22 Å of each crystal in place of 15 changed the resistance by at most 0.4%, though a crystal's potential had strayed by up to 0.5 eV. On 15 ordered grain boundaries in 11 conductors, 25 Å of each crystal in the slab changed the resistance by at most 0.5%. As a second code, SIESTA with TBtrans repeated 21 of our smaller general boundaries and faults in PBEsol, on the same structures and by the same formula. Of those, 9 had guests, and all were drawn at random. Our DFT code's whole resistance differed from SIESTA's by a median 0.9%, and by at most 19%.", "lab_check": "We found no usable measurement of the resistance of a boundary or fault in such a compound. On elemental metals' clean boundaries this method missed its lab check, as in earlier studies, since real polycrystals resisted up to several times as much. These energies haven't been compared with measurements.", "geometry": {"chosen": "At random, from the boundaries with unlike planes on the two sides that fit a small periodic cell, are turned by over 15° and lie over 10° from a symmetric one. It stands for a general boundary, but isn't a draw from a real film's.", "lower grain": {"plane": "(-5 5 -6)", "along_x": "[-1 -1 0]"}, "upper grain": {"plane": "(2 1 -1)", "along_x": "[-1 -1 -3]"}, "disorientation_deg": 82, "that_smallest_equivalent_rotation's_axis_from_the_boundary's_normal_deg": 80, "largest_strain_of_either_grain_in_the_plane_percent": 0.79, "r²SCAN_lattice_constants_A": [6.001, 6.001, 4.8]}, "energy_J_m2": {"r²SCAN": 0.29, "PBEsol": 0.32, "RPBE": 0.26}, "resistance": {"r²SCAN": {"specific_resistance_fOhm_m2": 0.688, "conductance_per_fOhm_m2": 0.5805, "perfect_crystal's_ballistic_conductance_per_fOhm_m2": {"lower grain": 0.983, "upper grain": 0.951}, "percent_of_channels_reflected": {"lower grain": 40.9, "upper grain": 38.9}, "percent_that_must_reflect_for_want_of_a_channel_at_the_same_wavevector_of_this_cell": {"lower grain": 7.0, "upper grain": 4.0}, "change_in_the_resistance_on_every_other_k_point_percent": 0.7}, "PBEsol": {"specific_resistance_fOhm_m2": 0.6, "conductance_per_fOhm_m2": 0.6261, "perfect_crystal's_ballistic_conductance_per_fOhm_m2": {"lower grain": 1.02, "upper grain": 0.985}, "percent_of_channels_reflected": {"lower grain": 38.6, "upper grain": 36.5}, "percent_that_must_reflect_for_want_of_a_channel_at_the_same_wavevector_of_this_cell": {"lower grain": 7.0, "upper grain": 3.0}, "change_in_the_resistance_on_every_other_k_point_percent": -1.9}, "LAK": {"specific_resistance_fOhm_m2": 0.726, "conductance_per_fOhm_m2": 0.5611, "perfect_crystal's_ballistic_conductance_per_fOhm_m2": {"lower grain": 0.961, "upper grain": 0.933}, "percent_of_channels_reflected": {"lower grain": 41.6, "upper grain": 39.8}, "percent_that_must_reflect_for_want_of_a_channel_at_the_same_wavevector_of_this_cell": {"lower grain": 6.0, "upper grain": 4.0}, "change_in_the_resistance_on_every_other_k_point_percent": 0.7}}, "its_range_across_methods_as_percent_of_their_mean": 18.8, "resistivity_that_one_such_boundary_across_a_line_every_10_nm_would_add_uOhm_cm": {"r²SCAN": 6.88, "PBEsol": 6.0, "LAK": 7.26}, "resistance_over_that_of_a_wall_that_scatters_every_electron_at_random": {"r²SCAN": 0.66, "PBEsol": 0.6, "LAK": 0.69}, "copper_by_the_same_methods": {"of": "the mean of six asymmetric high-angle grain boundaries", "specific_resistance_fOhm_m2": {"r²SCAN": 0.185, "PBEsol": 0.184, "LAK": 0.19}, "this_one's_over_that": {"r²SCAN": 3.7, "PBEsol": 3.3, "LAK": 3.8}}, "another_form_of_this_boundary": {"about": "In r²SCAN, the next form, as the relaxation's mesh ranked them.", "energy_J_m2": 0.29, "specific_resistance_fOhm_m2": 0.696}, "the_boundary": {"about": "In r²SCAN, against the perfect crystal with as many atoms. An atom is disturbed if its dozen or so nearest neighbours lie, as a root mean square, over 0.24 Å from their places on either side, where one of the wrong element counts as missing.", "repeat's_area_A2": 148.0, "excess_volume_A3_per_A2": 0.12, "disturbed_atoms_per_nm2": 45.3, "thickness_of_their_layer_A": 9.8, "change_in_pairs_within_2.96_A_per_nm2": {"Al–Al": 18.2, "Al–Cu": -6.8, "Cu–Cu": 3.4}, "shortest_distances_A": {"Al–Al": {"here": 2.59, "in_the_bulk": 2.7}, "Al–Cu": {"here": 2.34, "in_the_bulk": 2.56}, "Cu–Cu": {"here": 2.39, "in_the_bulk": 2.4}}, "roomiest_hole's_distance_to_its_atoms_A": {"here": 2.15, "in_the_bulk": 1.85}}, "structure": {"repeat_in_the_plane_A": [[8.4222, 0.0, 0.0], [-0.0437, 17.5776, 0.0]], "lower_crystal": {"fills_the_heights_below_A": -0.122, "vectors_A": [[-8.4222, 0.0, 0.0], [0.0437, -17.5776, 0.0], [4.2272, -6.4095, 0.5825]], "atoms_A": [["Cu", 6.295, 9.518, 2.331], ["Cu", 6.288, 11.168, 0.582], ["Al", 2.839, 10.247, 4.66], ["Al", 5.537, 8.787, 0.0], ["Al", 4.191, 8.126, 2.67], ["Al", 4.186, 10.908, 1.991]]}, "atoms_between_A": [["Al", 5.547, 8.781, -0.005], ["Cu", 6.312, 0.005, 0.0], ["Cu", 2.111, -0.005, 0.0], ["Al", 2.832, 8.797, 0.005], ["Al", -0.028, 12.564, 0.215], ["Al", 4.174, 16.182, 0.34], ["Cu", 2.08, 11.185, 0.569], ["Cu", 6.288, 11.175, 0.576], ["Al", 1.344, 2.371, 0.584], ["Al", 7.065, 2.37, 0.59], ["Al", 4.196, 6.12, 0.812], ["Al", -0.024, 9.797, 0.895], ["Al", 2.829, 13.553, 1.155], ["Al", 5.528, 13.55, 1.156], ["Cu", 2.088, 4.746, 1.164], ["Cu", 6.307, 4.731, 1.181], ["Al", -0.04, 17.307, 1.401], ["Al", 4.199, 3.351, 1.524], ["Al", 7.073, 7.124, 1.73], ["Al", 1.327, 7.14, 1.735], ["Cu", 6.284, 15.923, 1.756], ["Cu", 2.07, 15.923, 1.756], ["Al", 4.181, 10.907, 1.986], ["Al", -0.028, 14.53, 2.093], ["Cu", 6.284, 9.525, 2.309], ["Cu", 2.066, 9.524, 2.318], ["Al", 2.856, 0.728, 2.332], ["Al", 5.581, 0.713, 2.353], ["Al", 4.173, 8.125, 2.601], ["Al", -0.004, 4.519, 2.621], ["Al", 7.056, 11.884, 2.9], ["Al", 1.331, 11.887, 2.921], ["Cu", 2.073, 3.105, 2.924], ["Cu", 6.336, 3.093, 2.947], ["Al", 4.18, 15.648, 3.146], ["Al", -0.007, 1.703, 3.237], ["Al", 2.8, 5.508, 3.475], ["Al", 5.554, 5.475, 3.48], ["Cu", 6.303, 14.235, 3.49], ["Cu", 2.074, 14.248, 3.497], ["Al", 8.359, 9.291, 3.702], ["Al", 4.18, 12.894, 3.769], ["Cu", 6.287, 7.793, 3.979], ["Cu", 2.072, 7.839, 4.056], ["Al", 1.313, 16.609, 4.088], ["Al", 7.046, 16.619, 4.091], ["Al", 4.202, 2.696, 4.231], ["Al", 8.368, 6.443, 4.55], ["Al", 2.801, 10.223, 4.659], ["Cu", 2.085, 1.427, 4.668], ["Al", 5.602, 10.2, 4.697], ["Cu", 6.323, 1.439, 4.728], ["Al", -0.013, 13.946, 4.905], ["Al", 4.22, 0.0, 5.0], ["Cu", 6.339, 12.567, 5.26], ["Cu", 2.034, 12.544, 5.296], ["Al", 1.336, 3.908, 5.313], ["Al", 4.225, 7.81, 5.354], ["Al", 7.036, 3.827, 5.357], ["Al", 4.149, 4.784, 5.757], ["Al", -0.023, 11.191, 5.771], ["Al", 5.525, 14.925, 5.795], ["Al", 2.809, 14.923, 5.848], ["Cu", 6.266, 6.13, 5.945], ["Al", 0.014, 1.142, 6.007], ["Cu", 2.113, 6.271, 6.031], ["Al", 0.978, 8.565, 6.114], ["Cu", 6.794, 8.542, 6.217], ["Al", 4.189, 12.093, 6.321], ["Cu", 6.272, 17.243, 6.408], ["Cu", 2.091, 17.283, 6.423], ["Al", 0.024, 15.836, 6.822], ["Al", 2.506, 2.154, 7.015], ["Cu", 6.323, 10.949, 7.177], ["Al", 6.186, 1.947, 7.295], ["Al", 0.026, 5.948, 7.434], ["Cu", 4.222, 6.632, 7.453], ["Al", 2.161, 10.518, 7.536], ["Al", 6.975, 13.378, 7.693], ["Al", 1.395, 13.383, 7.696], ["Al", 4.145, 0.076, 7.84], ["Al", 4.886, 9.05, 7.929], ["Al", 5.81, 4.642, 7.946], ["Al", 2.694, 4.673, 8.066], ["Al", 4.175, 14.081, 8.173], ["Al", 0.117, 3.196, 8.202], ["Al", 7.815, 9.173, 8.239], ["Al", 2.184, 7.715, 8.361], ["Cu", 2.161, 15.711, 8.391], ["Al", 6.286, 16.009, 8.437], ["Al", 0.921, 0.36, 8.47], ["Cu", 6.412, 7.042, 8.482], ["Cu", 0.007, 11.526, 8.504], ["Cu", 4.273, 11.448, 8.564], ["Cu", 4.242, 2.637, 8.583], ["Cu", 6.391, 2.974, 9.676], ["Cu", 2.11, 11.841, 9.72], ["Cu", 0.078, 7.351, 9.731], ["Cu", 4.214, 16.093, 9.771], ["Al", 6.364, 11.09, 9.899], ["Al", 0.09, 15.491, 9.916], ["Al", 4.306, 6.649, 9.951], ["Al", 2.196, 2.262, 9.979], ["Al", 1.477, 5.362, 10.309], ["Al", 3.556, 9.791, 10.312], ["Al", 5.806, 14.102, 10.354], ["Al", 7.063, 5.377, 10.356], ["Al", 7.711, 0.973, 10.391], ["Al", 4.927, 0.954, 10.393], ["Al", 0.753, 9.824, 10.436], ["Al", 2.684, 14.194, 10.479], ["Al", 6.395, 8.462, 10.671], ["Al", 4.268, 4.056, 10.671], ["Al", 0.035, 12.877, 10.688], ["Al", 2.185, 17.193, 10.751], ["Cu", 0.063, 3.338, 10.847], ["Cu", 2.171, 7.753, 10.886], ["Cu", 4.229, 12.185, 10.912], ["Cu", 6.345, 16.487, 10.92], ["Cu", 4.264, 8.095, 12.036], ["Cu", 2.134, 3.68, 12.077], ["Cu", 6.341, 12.455, 12.087], ["Cu", 0.013, 16.858, 12.098], ["Al", 6.364, 2.96, 12.254], ["Al", 0.044, 7.358, 12.272], ["Al", 2.12, 11.749, 12.285], ["Al", 4.23, 16.107, 12.318], ["Al", 5.68, 6.038, 12.584], ["Al", 3.579, 1.634, 12.604], ["Al", 7.76, 10.426, 12.605], ["Al", 2.833, 6.073, 12.693], ["Al", 0.711, 1.668, 12.698], ["Al", 1.399, 14.84, 12.699], ["Al", 4.903, 10.464, 12.711], ["Al", 7.011, 14.855, 12.779], ["Al", 0.019, 4.745, 13.005], ["Al", 6.35, 0.352, 13.029], ["Al", 2.134, 9.14, 13.039], ["Al", 4.211, 13.521, 13.056], ["Cu", 4.243, 4.022, 13.209], ["Cu", 6.338, 8.414, 13.231], ["Cu", 0.003, 12.795, 13.255], ["Cu", 2.099, 17.207, 13.275], ["Cu", 6.323, 4.36, 14.392], ["Cu", -0.004, 8.751, 14.404], ["Cu", 4.188, 17.537, 14.411], ["Cu", 2.089, 13.126, 14.438], ["Al", 2.115, 3.637, 14.603], ["Al", 4.215, 8.026, 14.61], ["Al", -0.028, 16.799, 14.625], ["Al", 6.3, 12.405, 14.643], ["Al", 7.743, 2.316, 14.913], ["Al", 1.429, 6.711, 14.926], ["Al", 3.525, 11.091, 14.948], ["Al", 5.6, 15.487, 14.975], ["Al", 4.901, 2.346, 15.012], ["Al", 6.976, 6.742, 15.039], ["Al", 0.65, 11.122, 15.061], ["Al", 2.758, 15.517, 15.075], ["Al", 4.201, 5.428, 15.345], ["Al", 2.107, 1.034, 15.362], ["Al", 6.285, 9.807, 15.378], ["Al", -0.036, 14.196, 15.384], ["Cu", -0.01, 4.707, 15.55], ["Cu", 6.313, 0.296, 15.576], ["Cu", 2.083, 9.082, 15.584], ["Cu", 4.177, 13.473, 15.596]], "upper_crystal": {"fills_the_heights_above_A": 16.162, "vectors_A": [[-2.0946, -4.3944, 0.0], [6.3276, -4.3944, 0.0], [2.0639, -3.7264, 2.3374]], "atoms_A": [["Cu", 6.358, 12.48, 12.072], ["Cu", 4.279, 12.138, 10.904], ["Al", 5.61, 15.49, 14.937], ["Al", 4.921, 10.464, 12.713], ["Al", 6.305, 12.411, 14.619], ["Al", 4.226, 13.542, 13.031]]}}, "run_times": ["r²SCAN relaxation of the bulk, in our DFT code (6 atoms): 52 s on 16 vCPUs (AMD EPYC).", "r²SCAN relaxation of the two strained crystals, in our DFT code (6 atoms): 30 s on one H100.", "search for the boundary's low forms, on the learned potentials NEP89, PET-MAD-XS and PET-MAD, 5 runs: 7,599 to 7,731 s each on 32 vCPUs (AMD EPYC).", "anneals by molecular dynamics, and relaxations with a learned potential, and not DFT, 2 runs (306 to 336 atoms): 295 to 615 s each on one shared H100.", "r²SCAN relaxation of a form of the boundary, in our DFT code, 14 runs (306 to 336 atoms): 483 to 1,917 s each on 32 vCPUs (AMD EPYC, Intel Xeon).", "r²SCAN single points of the grains' perfect crystals, in our DFT code (6 atoms): 83 s on 16 vCPUs (Intel Xeon).", "r²SCAN single point of the bicrystal, in our DFT code, 2 runs (306 to 336 atoms): 117 to 128 s each on one H100.", "r²SCAN single points of the grains' perfect crystals, in our DFT code (6 atoms): 19 s on one H100.", "PBEsol relaxation of the bulk, in our DFT code (6 atoms): 36 s on 16 vCPUs (AMD EPYC).", "PBEsol single point of the bicrystal, in our DFT code (306 atoms): 73 s on one H100.", "PBEsol single points of the grains' perfect crystals, in our DFT code (6 atoms): 14 s on one H100.", "RPBE relaxation of the bulk, in our DFT code (6 atoms): 35 s on 16 vCPUs (AMD EPYC).", "RPBE single point of the bicrystal, in our DFT code (306 atoms): 68 s on one H100.", "RPBE single points of the grains' perfect crystals, in our DFT code (6 atoms): 24 s on one H100.", "r²SCAN transmission in our DFT code, 2 runs (463 to 479 atoms): 221 to 274 s each on one H100.", "PBEsol transmission in our DFT code (463 atoms): 179 s on one H100.", "LAK transmission in our DFT code (463 atoms): 676 s on one H100."]}